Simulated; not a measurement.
{"film": "amorphous In–Zn oxide (In:Zn = 2:1)", "defect": "an oxygen vacancy", "series": "Oxygen vacancies in amorphous In–Zn oxide (In:Zn = 2:1), from site to site", "method": "Plane-wave PAW DFT in our DFT code, at the one k-point (¼, ¼, ¼) and at the film's own fixed lattice. r²SCAN found the structures, with the middle of a smooth cutoff at 330 eV in the searches and then at 540 eV. HSE06, DD-PBE0 and HISS are single points at those structures, at 510 eV. DD-PBE0 has 1/ε∞ = 0.246 of exact exchange, by the film's calculated ε∞, and HISS is a double range-separated hybrid. An even number of electrons was relaxed without spin, and then tested for a lower magnetic state in r²SCAN, but in the hybrids only at saddles with a narrow gap. \"HSE06, relaxed\" is no single point, but has each structure converged again in HSE06. At each charge DFT relaxed starting structures about the site, and for a full shell that stayed there a learned potential proposed more. The lowest form at the site was taken, which needn't be the lowest in the cell. Where hops were searched, it then settled, step by step, into any lower minimum that it reaches with its electrons kept, either over less than 0.2 eV or, if that minimum is no hop away, by a way no higher than its lowest hop. Values are for the settled form unless they say otherwise. A vacancy lies at that O site of the perfect film which is left over when all O are matched to those by the least movement, so it can move while trapped electrons stay on some of the same metals. An ionised one often settles at another site, and its main level then includes that move. Annealing, which wasn't done, would let an ionised one find lower sites and the glass close up further about it, and so raise its levels. A formation energy has the Fermi level at the conduction edge, counts O from ½O₂ and H from ½H₂ at rest, and has Kumagai and Oba's correction for a charge's images. A level (q/q′) is the Fermi level at which those charges tie. Levels are counted from the same method's conduction edge in the perfect cell, with its atoms at rest, so a negative one is in the gap and a positive one in the band. That edge is at Γ, from a 2×2×2 mesh. Electrons that spread over more than a quarter of the atoms are the band's, and give no value. Atoms' shares and charges, lengths and harmonic wavenumbers are r²SCAN's. A free energy adds the ideal gas and three modes for each atom that comes or goes, and no other change in the film's vibrations or edges. To see whether the glass itself had relaxed, each full shell's form was undone, with any missing O put back in the best of up to 25 holes. A form one hop away wasn't, and may include such a gain. It's the end of one of the lowest few hops, and others may end lower. In, Ga and Zn count as bonded to O within 2.65, 2.35 and 2.5 Å, and to H within 2.45, 2.2 and 2.25. A bond to O is broken or made if it passes that by 0.15 Å on both sides. Coordinates are in Å from the O, the vacant site, the H or the middle of two H.", "film's_making": "The film is modelled by 8 cubic, periodic and stoichiometric cells of 168 atoms, with no surface and no hydrogen of their own. A learned potential cooled each from a melt, at 30 K/ps from 1,900 to 700 K, at no pressure. Most compositions were cooled more slowly, but those like this one then tend to crystallise. r²SCAN relaxed the cells to zero pressure, though a cube keeps a shear stress of about 1 GPa, and aged them: it put a vacancy (neutral, and +2) or a proton at each O, or a hydride beside each metal atom, relaxed, undid that and relaxed again, and kept any form that was over 0.04 eV lower with no O–O or metal–metal bond. A wider search can still find lower ones. A sputtered or ALD film isn't made so, and its structure may differ.", "known_errors": "At 34 sites r²SCAN's search was repeated with twice the effort and another seed. Of their 60 forms, 49 kept their energy within 0.05 eV. Seven came out lower, by up to 0.4 eV (about 30% of r²SCAN's gap), and four higher, by up to 0.75. Forms in five compositions were relaxed again in cells eight times as large, in r²SCAN at the lower cutoff and with no new search. Some bare vacancies then gave their electrons to the band, and fell by 0.4 to 1.5 eV (30% of r²SCAN's gap or more), so the small cell can hold forms that a film wouldn't. They were all three neutral ones whose filled level lay within 0.3 eV of the conduction edge, three of 13 from there to 0.7, and seven of nine at +1 within 0.6, but none of 13 deeper forms. With electrons kept at the defect, 39 levels moved by 0.05 eV (root mean square; 4% of that gap), and 81 formation energies by 0.06, but 20 others, in which more than five atoms move over 0.5 Å, by 0.18 (15%). At the same structures, 16 r²SCAN levels differed in VASP by 0.04 eV, and 40 formation energies by 0.07 (root mean squares; 3 and 5% of the gap). From each method's conduction edge, 29 levels lay on average 0.57 eV higher in r²SCAN than in the RPA with G₀W₀'s edge, and 0.40 higher in HSE06 (19 and 14% of G₀W₀'s gap). DD-PBE0's and HISS's differed from the RPA's by 2 and 5% of it (root mean squares), though their gaps are 17% wider. Where the ionised vacancy barely stays at its site, how far it settles depends on the search. ", "lab_check": "We found no measured thermodynamic level or formation energy of this defect in an amorphous film, so those and their trends with composition are unchecked. In crystalline ZnO, each method makes the vacancy deep, with no stable +1 charge, as is observed. Its filled level's depth there was 32% (1.0 eV) less than its absorption peak's energy in HSE06, which misses our bar of 0.8 eV, and 9 to 11% less in DD-PBE0 and HISS. With no bar set, 53 neutral vacancies' filled levels in amorphous InGaZnO₄ were compared with the mean optical depths of states in two sorts of transistor, which were put down to vacancies only by comparison with DFT. On average HSE06's were 17 and 31% too shallow, DD-PBE0's 36 and 13% too deep, and HISS's within 15%. HSE06's gap of amorphous InGaZnO₄ is 21% under measured ones, and DD-PBE0's and HISS's are 8 to 9% over.", "cell": {"atoms": "In48 Zn24 O96", "side_Å": 13.0, "film's_density_g/cm³": 6.48}, "site": "cell 2, site 166 (In3Zn), an O that was chosen at random, apart from its cell's others", "that_O_in_the_perfect_film": {"its_metals_(and_how_many_O_each_has)": "Zn at 1.91 Å (4 O), In at 2.14 Å (5 O), In at 2.16 Å (6 O), In at 2.21 Å (5 O)", "Bader_charge_e": -1.3, "electron's_potential_energy_over_the_mean_at_O_eV": 0.1, "atoms_within_3.5_Å_xyz": "O 0.00 0.00 0.00; Zn -0.69 1.32 -1.19; In -0.34 -0.54 2.04; In 1.98 0.81 0.33; In -1.03 -1.75 -0.86; O -1.19 -0.30 -2.37; O -0.45 -2.53 1.04; O 1.28 0.81 2.40; O 2.67 -1.14 0.43; O -2.35 0.05 1.83; O 0.66 -2.73 -1.57; O 1.28 2.93 0.40; O -1.96 2.62 -0.25; In 1.62 -2.97 0.39; O 2.71 1.51 -1.48"}, "cell's_gap_eV": {"r²SCAN": 0.71, "HSE06": 1.81, "DD-PBE0": 2.46, "HISS": 2.69, "HSE06, relaxed": 1.94}, "calculated_static_permittivity_in_the_correction": 14.2, "charges": [{"charge": "+2", "starting_structures": "27", "film's_change": {"furthest_move": "O by 1.52 Å", "move_over_0.5_Å": "10 O, 4 In and 4 Zn", "bonds_broken": "8 In–O and 2 Zn–O", "bonds_made": "8 In–O and 4 Zn–O"}, "atoms_within_3.5_Å_xyz": "Zn -0.31 1.64 -0.84; O -1.59 0.13 -1.00; O 0.66 1.62 0.90; In -0.01 -0.37 2.06; O 1.93 -0.87 1.08; In -1.31 -1.90 -0.80; O -0.51 -2.40 1.04; In 2.63 1.02 0.42; O -2.16 0.04 1.88; O 0.53 -2.52 -1.59; O 2.52 1.13 -1.65; In 1.49 -2.91 0.45; O -1.82 2.80 -0.27; In -3.13 1.22 0.33", "formation_energy_eV": {"r²SCAN": 1.82, "HSE06": 1.9, "DD-PBE0": 2.48, "HISS": 2.92, "HSE06, relaxed": 2.01}, "of_which_the_images'_correction_in_r²SCAN_eV": 0.34, "a_lower_form_one_hop_away": {"hop": "the vacancy moves", "barrier_in_r²SCAN_eV": 0.87, "formation_energy_eV": {"r²SCAN": 1.46, "DD-PBE0": 2.02, "HSE06, relaxed": 1.62}}}, {"charge": "+1", "starting_structures": "5, of which 5 gave electrons to the conduction band", "no_form": "r²SCAN found none here, and the hybrids weren't tried."}, {"charge": "0", "starting_structures": "35, of which 16 gave electrons to the conduction band", "trapped_electrons": {"of_the_highest_filled_level": "In with 4 O has 15% (and gains 0.57 e), Zn with 3 O has 13% (and gains 0.33 e)", "closest_of_those_metals": "In–Zn at 2.58 Å, against 3.12 in the perfect film"}, "film's_change": {"furthest_move": "O by 0.84 Å", "move_over_0.5_Å": "2 O and 2 In", "bonds_broken": "1 In–O", "bonds_made": "2 In–O and 1 Zn–O"}, "atoms_within_3.5_Å_xyz": "In 1.49 0.78 -0.02; Zn -0.80 1.15 -1.15; In -0.35 -0.55 2.05; O -1.24 -0.56 -2.04; O -0.50 -2.36 0.99; O 1.26 0.78 2.26; O 2.50 -1.02 0.36; O -2.31 0.13 1.76; In -1.41 -2.48 -0.92; O -1.93 2.53 -0.25; O 1.32 2.98 0.39; O 0.55 -2.87 -1.55; In 1.56 -2.92 0.38; O 2.73 1.55 -1.51", "trapped_electrons'_Kohn–Sham_level_eV": {"r²SCAN": 0.16, "HSE06": -0.16, "DD-PBE0": -0.74, "HISS": -0.45, "HSE06, relaxed": -0.36}, "formation_energy_eV": {"r²SCAN": 3.36, "HSE06": 3.23, "DD-PBE0": 3.26, "HISS": 3.76, "HSE06, relaxed": 3.27}}], "level_(+2/0)_from_the_conduction_edge_eV": {"r²SCAN": 0.77, "HSE06": 0.66, "DD-PBE0": 0.39, "HISS": 0.42, "HSE06, relaxed": 0.63}, "that_level_with_the_lower_forms_one_hop_away_eV": {"r²SCAN": 0.95, "HSE06": 0.9, "DD-PBE0": 0.62, "HISS": 0.75, "HSE06, relaxed": 0.82}, "stable_charge_at_the_conduction_edge,_before_any_hop": {"r²SCAN": "+2", "HSE06": "+2", "DD-PBE0": "+2", "HISS": "+2", "HSE06, relaxed": "+2"}, "those_methods_agree_on_it": true, "notes": ["At charge +2, the film doesn't go back once the defect is undone, but in r²SCAN stays 0.72 eV over where it began.", "At charge 0, in r²SCAN and HSE06, the highest filled level lies over the conduction edge or within 0.3 eV of it, so in a larger cell the band may take its electrons.", "At charge 0, r²SCAN's search found a way under 0.2 eV high on which it gives electrons to the conduction band.", "HSE06's relaxation of the perfect film moved an atom by 0.8 Å, so its formation energies may include a change of the film's own."], "note_on_the_runs": "A run of rough relaxations has up to four, with the time of all and the steps of the longest.", "run_times": ["rough r²SCAN relaxations of a search, in our DFT code, 23 runs (167 to 168 atoms): 47 to 463 s each on 4 vCPUs (AMD EPYC, Intel Xeon).", "relaxations with a learned potential, and not DFT, 2 runs (167 atoms): 7 to 9 s each on one shared H100.", "rough r²SCAN relaxations of a search, in our DFT code, 21 runs (167 to 168 atoms): 69 to 632 s each on 8 vCPUs (AMD EPYC).", "r²SCAN relaxation and single point, in our DFT code, 5 runs (167 to 168 atoms): 164 to 267 s each on 8 vCPUs (AMD EPYC).", "single points in HSE06, DD-PBE0, HISS, with the search for lower states, in our DFT code, 3 runs (167 to 168 atoms): 46 to 52 s each on one H200.", "HSE06 relaxation and single point, in our DFT code, 3 runs (167 to 168 atoms): 20 to 26 s each on one H200.", "the molecule O₂ in each method, in our DFT code (2 atoms): 246 s on 8 vCPUs (AMD EPYC).", "r²SCAN force constants by finite differences, in our DFT code (168 atoms): 160 s on 8 vCPUs (AMD EPYC).", "single points in r²SCAN, HSE06, DD-PBE0, HISS, with the search for lower states, in our DFT code (168 atoms): 145 s on one H200.", "single points in HSE06, with the search for lower states, in our DFT code (168 atoms): 40 s on one H200."]}